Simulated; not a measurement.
{"material": "amorphous Sc₀.₇Si₀.₃O₁N₀.₄₃ on GaN", "family": "amorphous insulators on GaN and silicon carbide", "design": {"channel": "GaN", "host": "Sc", "guest": "Si", "share": 0.3, "nitrogen": 0.3}, "what": "one periodic stack of amorphous Sc₀.₇Si₀.₃O₁N₀.₄₃ and GaN(0001), with two interfaces", "formula": "Ga120Sc35H18N143O57Si15", "method": "Quenched from the melt with the learned potential PET-MAD, and partly relaxed in r²SCAN with the channel's inner planes held. The barriers use this stack's line-up, HSE06 edges for the channel, and dielectric-dependent PBE0 edges for the vibrating glass. The channel is two mirrored halves, whose backs are capped with hydrogen and face each other across a gap.", "check_against_measurements": {"summary": "Barriers for holes were compared with 18 photoemission values from three groups, mostly of simple oxides on GaN. A change of insulator within one group's values was 0.63 eV off, against 1.03 eV for predicting no change, but among the metal oxides alone it was hardly better than predicting no change. Barriers for electrons failed the same check (1.6 eV off, no better than no change), and oxynitrides, the interface's own dipole and the other properties are unchecked.", "properties": {"barrier for holes": {"bar": "missed, with an error in a change of 0.63 eV, where 0.5 was allowed and predicting no change gives 1.03", "least_change_taken_as_resolved": "0.65 eV"}}, "failed": {"barrier for electrons": "an error in a change of 1.63 eV, against a bar of 0.50 and 1.60 for predicting no change"}}, "known_limit": "Against 12 measured cases on GaN and SiC, ten of this method's conduction edges were within about 0.8 eV, as often high as low. MgO's was about 3 eV too low, and that of an oxide of Al and Ti 1.5 eV too high. So a change in the barrier for electrons between insulators was no better than predicting none.", "caveats": ["By our own rule, a cell is partly crystallised if its cations' strongest Bragg peak is over half a perfect crystal's. Glassy ones have 0.15 to 0.4 of it, and some lie between.", "The hybrid's gaps of these glasses can miss those of real films by about 2 eV either way. Silica's is 9.9 eV against a measured 8.9 (Afanas'ev and Stesmans, 2000), and MgO's barriers on GaN are 2.3 eV for holes and 0.1 for electrons, against a measured 1.2 and 2.8 (Supardan and colleagues, 2019)."], "quench_ps": 13.8, "partly_crystallised": false, "strongest_bragg_peak_of_the_cations": 0.26, "barriers_ev": {"electrons": 1.664, "holes": 0.032}, "r2scan_gap_at_one_k_point_ev": 1.473, "largest_force_left_ev_angstrom": 0.077, "structure_from_learned_potential": {"lattice_angstrom": [[9.567, 5.524, 0.0], [-9.567, 5.524, 0.0], [0.0, 0.0, 46.209]], "sites_fractional": [["Ga", 0.9939, 0.4951, 0.6106], ["Ga", 0.1577, 0.8229, 0.609], ["Ga", 0.9998, 0.9998, 0.6056], ["Ga", 0.1695, 0.3419, 0.6061], ["Ga", 0.3302, 0.6668, 0.6098], ["Ga", 0.33, 0.1635, 0.606], ["Ga", 0.5009, 0.4942, 0.6072], ["Ga", 0.6649, 0.8276, 0.6113], ["Ga", 0.4975, 0.9964, 0.6], ["Ga", 0.6652, 0.3313, 0.6068], ["Ga", 0.835, 0.6671, 0.6002], ["Ga", 0.8341, 0.1618, 0.6061], ["N", 0.1614, 0.6597, 0.5939], ["N", 0.328, 0.9943, 0.5938], ["N", 0.1682, 0.171, 0.5929], ["N", 0.34, 0.5046, 0.594], ["N", 0.4999, 0.8304, 0.5941], ["N", 0.4983, 0.328, 0.5927], ["N", 0.6644, 0.663, 0.5937], ["N", 0.8283, 0.9926, 0.5934], ["N", 0.6667, 0.1652, 0.5935], ["N", 0.8285, 0.4966, 0.5927], ["N", 0.9987, 0.8345, 0.5915], ["N", 0.9974, 0.3319, 0.593], ["Ga", 0.1658, 0.6652, 0.552], ["Ga", 0.3307, 0.9989, 0.5504], ["Ga", 0.1668, 0.1679, 0.5507], ["Ga", 0.3342, 0.501, 0.5513], ["Ga", 0.4999, 0.8304, 0.551], ["Ga", 0.4999, 0.3331, 0.5506], ["Ga", 0.6652, 0.6666, 0.5507], ["Ga", 0.8322, 0.9983, 0.5513], ["Ga", 0.6683, 0.1679, 0.5501], ["Ga", 0.8337, 0.4986, 0.5503], ["Ga", 0.0012, 0.8347, 0.5496], ["Ga", 0.0001, 0.334, 0.5511], ["N", 0.0, 0.5, 0.5371], ["N", 0.1667, 0.8333, 0.5371], ["N", 0.0, 0.0, 0.5371], ["N", 0.1667, 0.3333, 0.5371], ["N", 0.3333, 0.6667, 0.5371], ["N", 0.3333, 0.1667, 0.5371], ["N", 0.5, 0.5, 0.5371], ["N", 0.6667, 0.8333, 0.5371], ["N", 0.5, 0.0, 0.5371], ["N", 0.6667, 0.3333, 0.5371], ["N", 0.8333, 0.6667, 0.5371], ["N", 0.8333, 0.1667, 0.5371], ["Ga", 0.0, 0.5, 0.4948], ["Ga", 0.1667, 0.8333, 0.4948], ["Ga", 0.0, 0.0, 0.4948], ["Ga", 0.1667, 0.3333, 0.4948], ["Ga", 0.3333, 0.6667, 0.4948], ["Ga", 0.3333, 0.1667, 0.4948], ["Ga", 0.5, 0.5, 0.4948], ["Ga", 0.6667, 0.8333, 0.4948], ["Ga", 0.5, 0.0, 0.4948], ["Ga", 0.6667, 0.3333, 0.4948], ["Ga", 0.8333, 0.6667, 0.4948], ["Ga", 0.8333, 0.1667, 0.4948], ["N", 0.1667, 0.6667, 0.4809], ["N", 0.3333, 1.0, 0.4809], ["N", 0.1667, 0.1667, 0.4809], ["N", 0.3333, 0.5, 0.4809], ["N", 0.5, 0.8333, 0.4809], ["N", 0.5, 0.3333, 0.4809], ["N", 0.6667, 0.6667, 0.4809], ["N", 0.8333, 1.0, 0.4809], ["N", 0.6667, 0.1667, 0.4809], ["N", 0.8333, 0.5, 0.4809], ["N", 0.0, 0.8333, 0.4809], ["N", 1.0, 0.3333, 0.4809], ["Ga", 0.1667, 0.6667, 0.4386], ["Ga", 0.3333, 1.0, 0.4386], ["Ga", 0.1667, 0.1667, 0.4386], ["Ga", 0.3333, 0.5, 0.4386], ["Ga", 0.5, 0.8333, 0.4386], ["Ga", 0.5, 0.3333, 0.4386], ["Ga", 0.6667, 0.6667, 0.4386], ["Ga", 0.8333, 1.0, 0.4386], ["Ga", 0.6667, 0.1667, 0.4386], ["Ga", 0.8333, 0.5, 0.4386], ["Ga", 0.0, 0.8333, 0.4386], ["Ga", 1.0, 0.3333, 0.4386], ["N", 0.0, 0.5, 0.4247], ["N", 0.1667, 0.8333, 0.4247], ["N", 0.0, 0.0, 0.4247], ["N", 0.1667, 0.3333, 0.4247], ["N", 0.3333, 0.6667, 0.4247], ["N", 0.3333, 0.1667, 0.4247], ["N", 0.5, 0.5, 0.4247], ["N", 0.6667, 0.8333, 0.4247], ["N", 0.5, 0.0, 0.4247], ["N", 0.6667, 0.3333, 0.4247], ["N", 0.8333, 0.6667, 0.4247], ["N", 0.8333, 0.1667, 0.4247], ["Ga", 0.0, 0.5, 0.3824], ["Ga", 0.1667, 0.8333, 0.3824], ["Ga", 0.0, 0.0, 0.3824], ["Ga", 0.1667, 0.3333, 0.3824], ["Ga", 0.3333, 0.6667, 0.3824], ["Ga", 0.3333, 0.1667, 0.3824], ["Ga", 0.5, 0.5, 0.3824], ["Ga", 0.6667, 0.8333, 0.3824], ["Ga", 0.5, 0.0, 0.3824], ["Ga", 0.6667, 0.3333, 0.3824], ["Ga", 0.8333, 0.6667, 0.3824], ["Ga", 0.8333, 0.1667, 0.3824], ["N", 0.1667, 0.6667, 0.3685], ["N", 0.3333, 1.0, 0.3685], ["N", 0.1667, 0.1667, 0.3685], ["N", 0.3333, 0.5, 0.3685], ["N", 0.5, 0.8333, 0.3685], ["N", 0.5, 0.3333, 0.3685], ["N", 0.6667, 0.6667, 0.3685], ["N", 0.8333, 1.0, 0.3685], ["N", 0.6667, 0.1667, 0.3685], ["N", 0.8333, 0.5, 0.3685], ["N", 0.0, 0.8333, 0.3685], ["N", 1.0, 0.3333, 0.3685], ["H", 0.3333, 1.0, 0.3464], ["H", 0.1667, 0.1667, 0.3464], ["H", 0.3333, 0.5, 0.3464], ["H", 0.5, 0.8333, 0.3464], ["H", 0.6667, 0.6667, 0.3464], ["H", 0.6667, 0.1667, 0.3464], ["H", 0.8333, 0.5, 0.3464], ["H", 0.0, 0.8333, 0.3464], ["H", 1.0, 0.3333, 0.3464], ["Ga", 0.0007, 0.5014, 0.0003], ["Ga", 0.1653, 0.834, 0.9974], ["Ga", 0.005, 0.0131, 0.9975], ["Ga", 0.1732, 0.3361, 0.0044], ["Ga", 0.3355, 0.6688, 0.0017], ["Ga", 0.3294, 0.1589, 0.0008], ["Ga", 0.5016, 0.5035, 0.0006], ["Ga", 0.6702, 0.8368, 0.9996], ["Ga", 0.5041, 0.0038, 0.0038], ["Ga", 0.6634, 0.3361, 0.9987], ["Ga", 0.8383, 0.6749, 0.9977], ["Ga", 0.833, 0.1689, 0.9996], ["N", 0.1673, 0.6695, 0.0137], ["N", 0.3325, 0.996, 0.0144], ["N", 0.1696, 0.1672, 0.0153], ["N", 0.3383, 0.5061, 0.0156], ["N", 0.5034, 0.835, 0.0143], ["N", 0.4947, 0.3319, 0.0134], ["N", 0.6707, 0.6696, 0.0134], ["N", 0.8346, 0.0043, 0.0133], ["N", 0.6699, 0.1727, 0.0149], ["N", 0.8327, 0.5036, 0.0123], ["N", 0.0035, 0.8424, 0.0124], ["N", 0.0008, 0.334, 0.0135], ["Ga", 0.1667, 0.6678, 0.056], ["Ga", 0.3321, 0.9989, 0.0565], ["Ga", 0.1665, 0.1652, 0.0569], ["Ga", 0.3349, 0.5013, 0.0572], ["Ga", 0.501, 0.8332, 0.0567], ["Ga", 0.4993, 0.3329, 0.0559], ["Ga", 0.6681, 0.6673, 0.0558], ["Ga", 0.8341, 0.0006, 0.0557], ["Ga", 0.668, 0.1684, 0.0567], ["Ga", 0.8328, 0.5008, 0.0553], ["Ga", 0.0006, 0.8349, 0.055], ["Ga", 0.9991, 0.3332, 0.0563], ["N", 0.0, 0.5, 0.0701], ["N", 0.1667, 0.8333, 0.0701], ["N", 0.0, 0.0, 0.0701], ["N", 0.1667, 0.3333, 0.0701], ["N", 0.3333, 0.6667, 0.0701], ["N", 0.3333, 0.1667, 0.0701], ["N", 0.5, 0.5, 0.0701], ["N", 0.6667, 0.8333, 0.0701], ["N", 0.5, 0.0, 0.0701], ["N", 0.6667, 0.3333, 0.0701], ["N", 0.8333, 0.6667, 0.0701], ["N", 0.8333, 0.1667, 0.0701], ["Ga", 0.0, 0.5, 0.1124], ["Ga", 0.1667, 0.8333, 0.1124], ["Ga", 0.0, 0.0, 0.1124], ["Ga", 0.1667, 0.3333, 0.1124], ["Ga", 0.3333, 0.6667, 0.1124], ["Ga", 0.3333, 0.1667, 0.1124], ["Ga", 0.5, 0.5, 0.1124], ["Ga", 0.6667, 0.8333, 0.1124], ["Ga", 0.5, 0.0, 0.1124], ["Ga", 0.6667, 0.3333, 0.1124], ["Ga", 0.8333, 0.6667, 0.1124], ["Ga", 0.8333, 0.1667, 0.1124], ["N", 0.1667, 0.6667, 0.1263], ["N", 0.3333, 1.0, 0.1263], ["N", 0.1667, 0.1667, 0.1263], ["N", 0.3333, 0.5, 0.1263], ["N", 0.5, 0.8333, 0.1263], ["N", 0.5, 0.3333, 0.1263], ["N", 0.6667, 0.6667, 0.1263], ["N", 0.8333, 1.0, 0.1263], ["N", 0.6667, 0.1667, 0.1263], ["N", 0.8333, 0.5, 0.1263], ["N", 0.0, 0.8333, 0.1263], ["N", 1.0, 0.3333, 0.1263], ["Ga", 0.1667, 0.6667, 0.1686], ["Ga", 0.3333, 1.0, 0.1686], ["Ga", 0.1667, 0.1667, 0.1686], ["Ga", 0.3333, 0.5, 0.1686], ["Ga", 0.5, 0.8333, 0.1686], ["Ga", 0.5, 0.3333, 0.1686], ["Ga", 0.6667, 0.6667, 0.1686], ["Ga", 0.8333, 1.0, 0.1686], ["Ga", 0.6667, 0.1667, 0.1686], ["Ga", 0.8333, 0.5, 0.1686], ["Ga", 0.0, 0.8333, 0.1686], ["Ga", 1.0, 0.3333, 0.1686], ["N", 0.0, 0.5, 0.1825], ["N", 0.1667, 0.8333, 0.1825], ["N", 0.0, 0.0, 0.1825], ["N", 0.1667, 0.3333, 0.1825], ["N", 0.3333, 0.6667, 0.1825], ["N", 0.3333, 0.1667, 0.1825], ["N", 0.5, 0.5, 0.1825], ["N", 0.6667, 0.8333, 0.1825], ["N", 0.5, 0.0, 0.1825], ["N", 0.6667, 0.3333, 0.1825], ["N", 0.8333, 0.6667, 0.1825], ["N", 0.8333, 0.1667, 0.1825], ["Ga", 0.0, 0.5, 0.2248], ["Ga", 0.1667, 0.8333, 0.2248], ["Ga", 0.0, 0.0, 0.2248], ["Ga", 0.1667, 0.3333, 0.2248], ["Ga", 0.3333, 0.6667, 0.2248], ["Ga", 0.3333, 0.1667, 0.2248], ["Ga", 0.5, 0.5, 0.2248], ["Ga", 0.6667, 0.8333, 0.2248], ["Ga", 0.5, 0.0, 0.2248], ["Ga", 0.6667, 0.3333, 0.2248], ["Ga", 0.8333, 0.6667, 0.2248], ["Ga", 0.8333, 0.1667, 0.2248], ["N", 0.1667, 0.6667, 0.2387], ["N", 0.3333, 1.0, 0.2387], ["N", 0.1667, 0.1667, 0.2387], ["N", 0.3333, 0.5, 0.2387], ["N", 0.5, 0.8333, 0.2387], ["N", 0.5, 0.3333, 0.2387], ["N", 0.6667, 0.6667, 0.2387], ["N", 0.8333, 1.0, 0.2387], ["N", 0.6667, 0.1667, 0.2387], ["N", 0.8333, 0.5, 0.2387], ["N", 0.0, 0.8333, 0.2387], ["N", 1.0, 0.3333, 0.2387], ["H", 0.3333, 1.0, 0.2607], ["H", 0.1667, 0.1667, 0.2607], ["H", 0.3333, 0.5, 0.2607], ["H", 0.5, 0.8333, 0.2607], ["H", 0.6667, 0.6667, 0.2607], ["H", 0.6667, 0.1667, 0.2607], ["H", 0.8333, 0.5, 0.2607], ["H", 0.0, 0.8333, 0.2607], ["H", 1.0, 0.3333, 0.2607], ["Si", 0.2213, 0.9853, 0.9368], ["Si", 0.6088, 0.3341, 0.7244], ["N", 0.6247, 0.2993, 0.9588], ["O", 0.9092, 0.1566, 0.6994], ["O", 0.5432, 0.1866, 0.7444], ["O", 0.1961, 0.9696, 0.7545], ["Sc", 0.8604, 0.3932, 0.8138], ["O", 0.8319, 0.6804, 0.6862], ["N", 0.9199, 0.322, 0.8772], ["O", 0.8721, 0.7078, 0.9576], ["Sc", 0.3156, 0.7165, 0.767], ["N", 0.8579, 0.0361, 0.827], ["N", 0.8828, 0.4872, 0.7757], ["O", 0.2798, 0.3, 0.7405], ["O", 0.6555, 0.1503, 0.9143], ["O", 0.022, 0.5122, 0.9604], ["N", 0.6538, 0.7998, 0.6511], ["Si", 0.9963, 0.5064, 0.8813], ["O", 0.5218, 0.0118, 0.9627], ["Sc", 0.4421, 0.538, 0.8276], ["N", 0.3124, 0.6523, 0.812], ["N", 0.9439, 0.8282, 0.863], ["O", 0.212, 0.5153, 0.7548], ["Si", 0.3405, 0.3369, 0.7067], ["Sc", 0.0494, 0.7682, 0.8357], ["O", 0.4532, 0.1961, 0.8104], ["N", 0.7083, 0.4022, 0.8401], ["Sc", 0.0561, 0.958, 0.785], ["O", 0.9087, 0.7656, 0.8041], ["Sc", 0.5339, 0.6669, 0.9344], ["O", 0.94, 0.7636, 0.7387], ["Sc", 0.3365, 0.3748, 0.8849], ["O", 0.948, 0.0064, 0.7587], ["N", 0.1338, 0.6018, 0.9058], ["Sc", 0.7957, 0.2987, 0.67], ["Si", 0.6582, 0.8292, 0.7466], ["O", 0.4013, 0.4703, 0.7869], ["N", 0.0569, 0.5759, 0.8456], ["O", 0.4624, 0.8259, 0.9068], ["O", 0.061, 0.2947, 0.924], ["Sc", 0.1557, 0.9817, 0.6701], ["O", 0.3634, 0.8489, 0.8532], ["Si", 0.6452, 0.1656, 0.9497], ["N", 0.9333, 0.4703, 0.6488], ["O", 0.3556, 0.5412, 0.9109], ["O", 0.0296, 0.0332, 0.6446], ["Sc", 0.0439, 0.1415, 0.7263], ["N", 0.4066, 0.5112, 0.701], ["Sc", 0.612, 0.641, 0.6773], ["Sc", 0.3666, 0.8459, 0.9415], ["Sc", 0.7993, 0.6065, 0.7702], ["N", 0.0113, 0.0614, 0.9574], ["O", 0.1537, 0.8415, 0.7023], ["Sc", 0.9882, 0.1916, 0.8577], ["O", 0.6802, 0.8321, 0.9595], ["N", 0.4001, 0.907, 0.7897], ["Sc", 0.471, 0.3306, 0.9399], ["N", 0.4168, 0.3548, 0.8449], ["Sc", 0.7984, 0.8229, 0.8336], ["O", 0.3484, 0.6703, 0.9609], ["Sc", 0.7216, 0.3086, 0.8798], ["Sc", 0.8615, 0.1665, 0.9151], ["Sc", 0.0318, 0.1936, 0.6632], ["Sc", 0.2451, 0.5336, 0.6773], ["Si", 0.5333, 0.2967, 0.8393], ["O", 0.3037, 0.1223, 0.9596], ["N", 0.1758, 0.835, 0.9558], ["Sc", 0.8545, 0.8677, 0.9375], ["O", 0.6316, 0.6524, 0.8471], ["Si", 0.0185, 0.9774, 0.8837], ["O", 0.1373, 0.1225, 0.8654], ["Sc", 0.1945, 0.3568, 0.7775], ["Sc", 0.2591, 0.1573, 0.8294], ["Sc", 0.7328, 0.9713, 0.6776], ["Si", 0.7065, 0.0447, 0.83], ["Sc", 0.0179, 0.4781, 0.7421], ["O", 0.676, 0.719, 0.7681], ["N", 0.8604, 0.525, 0.8958], ["O", 0.9912, 0.2668, 0.7542], ["O", 0.6243, 0.2894, 0.6476], ["Si", 0.4925, 0.3035, 0.6604], ["O", 0.2594, 0.2411, 0.9198], ["O", 0.3483, 0.1707, 0.6471], ["O", 0.6725, 0.0855, 0.861], ["N", 0.4786, 0.3032, 0.6976], ["Si", 0.1176, 0.8239, 0.7358], ["O", 0.1671, 0.3725, 0.646], ["Sc", 0.4767, 0.5463, 0.7481], ["O", 0.5115, 0.5068, 0.9604], ["O", 0.5001, 0.1824, 0.8662], ["Si", 0.1319, 0.2161, 0.9426], ["O", 0.7049, 0.7192, 0.9106], ["O", 0.138, 0.7064, 0.7515], ["O", 0.9961, 0.9596, 0.7006], ["O", 0.7438, 0.1694, 0.8055], ["O", 0.5372, 0.4238, 0.9013], ["O", 0.065, 0.3783, 0.8121], ["O", 0.7067, 0.9912, 0.7559], ["O", 0.2126, 0.3487, 0.9654], ["Si", 0.4095, 0.8292, 0.8201], ["Si", 0.1699, 0.5226, 0.8311], ["Sc", 0.6982, 0.144, 0.7285], ["O", 0.0859, 0.9422, 0.9135], ["Sc", 0.3128, 0.6625, 0.8827], ["N", 0.7184, 0.8125, 0.7131], ["O", 0.621, 0.468, 0.7433], ["O", 0.5219, 0.458, 0.6473], ["O", 0.486, 0.7428, 0.745], ["N", 0.1107, 0.8159, 0.647], ["Sc", 0.7139, 0.5889, 0.8824], ["Sc", 0.4827, 0.0047, 0.8831], ["Sc", 0.3995, 0.0715, 0.7762], ["O", 0.5812, 0.882, 0.8232], ["O", 0.3236, 0.6733, 0.6487], ["O", 0.7946, 0.1743, 0.9594], ["N", 0.9076, 0.0342, 0.8944], ["O", 0.6277, 0.0551, 0.6923], ["N", 0.2579, 0.4796, 0.8561], ["N", 0.7606, 0.3456, 0.7123], ["Sc", 0.1796, 0.4975, 0.939], ["O", 0.8339, 0.1493, 0.6464], ["O", 0.1403, 0.1659, 0.7983], ["Si", 0.8694, 0.8058, 0.7095], ["O", 0.0921, 0.5413, 0.7007], ["Sc", 0.8797, 0.1138, 0.7826], ["Sc", 0.9896, 0.6389, 0.9348], ["Sc", 0.0119, 0.6473, 0.6743], ["O", 0.1938, 0.2201, 0.6909], ["O", 0.346, 0.9966, 0.9152], ["O", 0.1797, 0.9535, 0.8177]]}, "structure_after_r2scan": {"lattice_angstrom": [[9.567, 5.524, 0.0], [-9.567, 5.524, 0.0], [0.0, 0.0, 46.209]], "sites_fractional": [["Ga", 0.9922, 0.494, 0.6115], ["Ga", 0.1569, 0.8224, 0.6095], ["Ga", 0.9998, 0.9997, 0.6058], ["Ga", 0.1693, 0.3422, 0.6066], ["Ga", 0.3295, 0.6667, 0.6101], ["Ga", 0.3296, 0.1638, 0.6064], ["Ga", 0.5011, 0.4944, 0.6075], ["Ga", 0.6649, 0.8277, 0.6115], ["Ga", 0.4972, 0.9967, 0.6008], ["Ga", 0.6649, 0.3311, 0.6075], ["Ga", 0.8358, 0.6674, 0.6017], ["Ga", 0.8335, 0.1614, 0.6063], ["N", 0.1607, 0.6593, 0.5942], ["N", 0.3279, 0.9948, 0.5939], ["N", 0.1683, 0.1716, 0.593], ["N", 0.3398, 0.5045, 0.5941], ["N", 0.4994, 0.8306, 0.5942], ["N", 0.4983, 0.3279, 0.5928], ["N", 0.6648, 0.6626, 0.5938], ["N", 0.8287, 0.993, 0.5933], ["N", 0.6664, 0.1656, 0.5936], ["N", 0.8277, 0.4964, 0.593], ["N", 0.9987, 0.8346, 0.5916], ["N", 0.9972, 0.3317, 0.5932], ["Ga", 0.1654, 0.665, 0.5523], ["Ga", 0.3306, 0.9988, 0.5508], ["Ga", 0.1669, 0.1681, 0.551], ["Ga", 0.3342, 0.501, 0.5516], ["Ga", 0.4998, 0.8305, 0.5513], ["Ga", 0.5, 0.3331, 0.5509], ["Ga", 0.6657, 0.6665, 0.5511], ["Ga", 0.8323, 0.9984, 0.5514], ["Ga", 0.6682, 0.168, 0.5505], ["Ga", 0.8336, 0.4989, 0.5507], ["Ga", 0.0009, 0.8345, 0.55], ["Ga", 0.0, 0.3342, 0.5514], ["N", 0.0, 0.5, 0.5371], ["N", 0.1667, 0.8333, 0.5371], ["N", 0.0, 0.0, 0.5371], ["N", 0.1667, 0.3333, 0.5371], ["N", 0.3333, 0.6667, 0.5371], ["N", 0.3333, 0.1667, 0.5371], ["N", 0.5, 0.5, 0.5371], ["N", 0.6667, 0.8333, 0.5371], ["N", 0.5, 0.0, 0.5371], ["N", 0.6667, 0.3333, 0.5371], ["N", 0.8333, 0.6667, 0.5371], ["N", 0.8333, 0.1667, 0.5371], ["Ga", 0.0, 0.5, 0.4948], ["Ga", 0.1667, 0.8333, 0.4948], ["Ga", 0.0, 0.0, 0.4948], ["Ga", 0.1667, 0.3333, 0.4948], ["Ga", 0.3333, 0.6667, 0.4948], ["Ga", 0.3333, 0.1667, 0.4948], ["Ga", 0.5, 0.5, 0.4948], ["Ga", 0.6667, 0.8333, 0.4948], ["Ga", 0.5, 0.0, 0.4948], ["Ga", 0.6667, 0.3333, 0.4948], ["Ga", 0.8333, 0.6667, 0.4948], ["Ga", 0.8333, 0.1667, 0.4948], ["N", 0.1667, 0.6667, 0.4809], ["N", 0.3333, 1.0, 0.4809], ["N", 0.1667, 0.1667, 0.4809], ["N", 0.3333, 0.5, 0.4809], ["N", 0.5, 0.8333, 0.4809], ["N", 0.5, 0.3333, 0.4809], ["N", 0.6667, 0.6667, 0.4809], ["N", 0.8333, 1.0, 0.4809], ["N", 0.6667, 0.1667, 0.4809], ["N", 0.8333, 0.5, 0.4809], ["N", 0.0, 0.8333, 0.4809], ["N", 1.0, 0.3333, 0.4809], ["Ga", 0.1667, 0.6667, 0.4386], ["Ga", 0.3333, 1.0, 0.4386], ["Ga", 0.1667, 0.1667, 0.4386], ["Ga", 0.3333, 0.5, 0.4386], ["Ga", 0.5, 0.8333, 0.4386], ["Ga", 0.5, 0.3333, 0.4386], ["Ga", 0.6667, 0.6667, 0.4386], ["Ga", 0.8333, 1.0, 0.4386], ["Ga", 0.6667, 0.1667, 0.4386], ["Ga", 0.8333, 0.5, 0.4386], ["Ga", 0.0, 0.8333, 0.4386], ["Ga", 1.0, 0.3333, 0.4386], ["N", 0.0, 0.5, 0.4247], ["N", 0.1667, 0.8333, 0.4247], ["N", 0.0, 0.0, 0.4247], ["N", 0.1667, 0.3333, 0.4247], ["N", 0.3333, 0.6667, 0.4247], ["N", 0.3333, 0.1667, 0.4247], ["N", 0.5, 0.5, 0.4247], ["N", 0.6667, 0.8333, 0.4247], ["N", 0.5, 0.0, 0.4247], ["N", 0.6667, 0.3333, 0.4247], ["N", 0.8333, 0.6667, 0.4247], ["N", 0.8333, 0.1667, 0.4247], ["Ga", 0.0, 0.5, 0.3824], ["Ga", 0.1667, 0.8333, 0.3824], ["Ga", 0.0, 0.0, 0.3824], ["Ga", 0.1667, 0.3333, 0.3824], ["Ga", 0.3333, 0.6667, 0.3824], ["Ga", 0.3333, 0.1667, 0.3824], ["Ga", 0.5, 0.5, 0.3824], ["Ga", 0.6667, 0.8333, 0.3824], ["Ga", 0.5, 0.0, 0.3824], ["Ga", 0.6667, 0.3333, 0.3824], ["Ga", 0.8333, 0.6667, 0.3824], ["Ga", 0.8333, 0.1667, 0.3824], ["N", 0.1667, 0.6667, 0.3685], ["N", 0.3333, 1.0, 0.3685], ["N", 0.1667, 0.1667, 0.3685], ["N", 0.3333, 0.5, 0.3685], ["N", 0.5, 0.8333, 0.3685], ["N", 0.5, 0.3333, 0.3685], ["N", 0.6667, 0.6667, 0.3685], ["N", 0.8333, 1.0, 0.3685], ["N", 0.6667, 0.1667, 0.3685], ["N", 0.8333, 0.5, 0.3685], ["N", 0.0, 0.8333, 0.3685], ["N", 1.0, 0.3333, 0.3685], ["H", 0.3333, 1.0, 0.3464], ["H", 0.1667, 0.1667, 0.3464], ["H", 0.3333, 0.5, 0.3464], ["H", 0.5, 0.8333, 0.3464], ["H", 0.6667, 0.6667, 0.3464], ["H", 0.6667, 0.1667, 0.3464], ["H", 0.8333, 0.5, 0.3464], ["H", 0.0, 0.8333, 0.3464], ["H", 1.0, 0.3333, 0.3464], ["Ga", 0.0011, 0.5013, 0.9999], ["Ga", 0.1663, 0.8339, 0.9973], ["Ga", 0.0064, 0.0126, 0.9978], ["Ga", 0.1729, 0.3359, 0.0043], ["Ga", 0.3351, 0.6677, 0.0013], ["Ga", 0.3306, 0.1588, 0.0011], ["Ga", 0.5021, 0.5024, 0.0008], ["Ga", 0.6702, 0.8357, 0.9994], ["Ga", 0.5057, 0.0042, 0.0035], ["Ga", 0.6647, 0.3354, 0.9986], ["Ga", 0.8396, 0.6749, 0.9973], ["Ga", 0.8346, 0.1682, 0.9988], ["N", 0.1677, 0.669, 0.0137], ["N", 0.3342, 0.9961, 0.0144], ["N", 0.1715, 0.1683, 0.0154], ["N", 0.3387, 0.5056, 0.0154], ["N", 0.5033, 0.8344, 0.0141], ["N", 0.4964, 0.3315, 0.0136], ["N", 0.6714, 0.669, 0.0133], ["N", 0.8348, 0.0034, 0.0132], ["N", 0.672, 0.1722, 0.0147], ["N", 0.8338, 0.5039, 0.0123], ["N", 0.0045, 0.8418, 0.0126], ["N", 0.0007, 0.3338, 0.0135], ["Ga", 0.1667, 0.6677, 0.0558], ["Ga", 0.3323, 0.9987, 0.0564], ["Ga", 0.1667, 0.1654, 0.0569], ["Ga", 0.3349, 0.5014, 0.057], ["Ga", 0.5009, 0.8331, 0.0564], ["Ga", 0.4994, 0.3328, 0.0559], ["Ga", 0.6683, 0.6674, 0.0556], ["Ga", 0.8339, 0.0007, 0.0555], ["Ga", 0.6683, 0.1683, 0.0564], ["Ga", 0.833, 0.5011, 0.0551], ["Ga", 0.0007, 0.8348, 0.0549], ["Ga", 0.9988, 0.3331, 0.0561], ["N", 0.0, 0.5, 0.0701], ["N", 0.1667, 0.8333, 0.0701], ["N", 0.0, 0.0, 0.0701], ["N", 0.1667, 0.3333, 0.0701], ["N", 0.3333, 0.6667, 0.0701], ["N", 0.3333, 0.1667, 0.0701], ["N", 0.5, 0.5, 0.0701], ["N", 0.6667, 0.8333, 0.0701], ["N", 0.5, 0.0, 0.0701], ["N", 0.6667, 0.3333, 0.0701], ["N", 0.8333, 0.6667, 0.0701], ["N", 0.8333, 0.1667, 0.0701], ["Ga", 0.0, 0.5, 0.1124], ["Ga", 0.1667, 0.8333, 0.1124], ["Ga", 0.0, 0.0, 0.1124], ["Ga", 0.1667, 0.3333, 0.1124], ["Ga", 0.3333, 0.6667, 0.1124], ["Ga", 0.3333, 0.1667, 0.1124], ["Ga", 0.5, 0.5, 0.1124], ["Ga", 0.6667, 0.8333, 0.1124], ["Ga", 0.5, 0.0, 0.1124], ["Ga", 0.6667, 0.3333, 0.1124], ["Ga", 0.8333, 0.6667, 0.1124], ["Ga", 0.8333, 0.1667, 0.1124], ["N", 0.1667, 0.6667, 0.1263], ["N", 0.3333, 1.0, 0.1263], ["N", 0.1667, 0.1667, 0.1263], ["N", 0.3333, 0.5, 0.1263], ["N", 0.5, 0.8333, 0.1263], ["N", 0.5, 0.3333, 0.1263], ["N", 0.6667, 0.6667, 0.1263], ["N", 0.8333, 1.0, 0.1263], ["N", 0.6667, 0.1667, 0.1263], ["N", 0.8333, 0.5, 0.1263], ["N", 0.0, 0.8333, 0.1263], ["N", 1.0, 0.3333, 0.1263], ["Ga", 0.1667, 0.6667, 0.1686], ["Ga", 0.3333, 1.0, 0.1686], ["Ga", 0.1667, 0.1667, 0.1686], ["Ga", 0.3333, 0.5, 0.1686], ["Ga", 0.5, 0.8333, 0.1686], ["Ga", 0.5, 0.3333, 0.1686], ["Ga", 0.6667, 0.6667, 0.1686], ["Ga", 0.8333, 1.0, 0.1686], ["Ga", 0.6667, 0.1667, 0.1686], ["Ga", 0.8333, 0.5, 0.1686], ["Ga", 0.0, 0.8333, 0.1686], ["Ga", 1.0, 0.3333, 0.1686], ["N", 0.0, 0.5, 0.1825], ["N", 0.1667, 0.8333, 0.1825], ["N", 0.0, 0.0, 0.1825], ["N", 0.1667, 0.3333, 0.1825], ["N", 0.3333, 0.6667, 0.1825], ["N", 0.3333, 0.1667, 0.1825], ["N", 0.5, 0.5, 0.1825], ["N", 0.6667, 0.8333, 0.1825], ["N", 0.5, 0.0, 0.1825], ["N", 0.6667, 0.3333, 0.1825], ["N", 0.8333, 0.6667, 0.1825], ["N", 0.8333, 0.1667, 0.1825], ["Ga", 0.0, 0.5, 0.2248], ["Ga", 0.1667, 0.8333, 0.2248], ["Ga", 0.0, 0.0, 0.2248], ["Ga", 0.1667, 0.3333, 0.2248], ["Ga", 0.3333, 0.6667, 0.2248], ["Ga", 0.3333, 0.1667, 0.2248], ["Ga", 0.5, 0.5, 0.2248], ["Ga", 0.6667, 0.8333, 0.2248], ["Ga", 0.5, 0.0, 0.2248], ["Ga", 0.6667, 0.3333, 0.2248], ["Ga", 0.8333, 0.6667, 0.2248], ["Ga", 0.8333, 0.1667, 0.2248], ["N", 0.1667, 0.6667, 0.2387], ["N", 0.3333, 1.0, 0.2387], ["N", 0.1667, 0.1667, 0.2387], ["N", 0.3333, 0.5, 0.2387], ["N", 0.5, 0.8333, 0.2387], ["N", 0.5, 0.3333, 0.2387], ["N", 0.6667, 0.6667, 0.2387], ["N", 0.8333, 1.0, 0.2387], ["N", 0.6667, 0.1667, 0.2387], ["N", 0.8333, 0.5, 0.2387], ["N", 0.0, 0.8333, 0.2387], ["N", 1.0, 0.3333, 0.2387], ["H", 0.3333, 1.0, 0.2607], ["H", 0.1667, 0.1667, 0.2607], ["H", 0.3333, 0.5, 0.2607], ["H", 0.5, 0.8333, 0.2607], ["H", 0.6667, 0.6667, 0.2607], ["H", 0.6667, 0.1667, 0.2607], ["H", 0.8333, 0.5, 0.2607], ["H", 0.0, 0.8333, 0.2607], ["H", 1.0, 0.3333, 0.2607], ["Si", 0.2255, 0.9877, 0.937], ["Si", 0.6022, 0.3352, 0.725], ["N", 0.6298, 0.2993, 0.9588], ["O", 0.9075, 0.1605, 0.6987], ["O", 0.5285, 0.1866, 0.7449], ["O", 0.1868, 0.9722, 0.7554], ["Sc", 0.8616, 0.4027, 0.8147], ["O", 0.8292, 0.6803, 0.6863], ["N", 0.9277, 0.3295, 0.8738], ["O", 0.873, 0.7057, 0.9575], ["Sc", 0.3154, 0.7218, 0.7673], ["N", 0.8689, 0.0513, 0.8268], ["N", 0.8832, 0.4939, 0.7762], ["O", 0.2782, 0.3032, 0.7407], ["O", 0.6571, 0.1527, 0.914], ["O", 0.0214, 0.5131, 0.96], ["N", 0.6556, 0.7991, 0.651], ["Si", 0.9986, 0.5123, 0.8801], ["O", 0.5271, 0.012, 0.9625], ["Sc", 0.4436, 0.5391, 0.8281], ["N", 0.3206, 0.6594, 0.8129], ["N", 0.963, 0.8492, 0.8617], ["O", 0.2104, 0.5192, 0.7565], ["Si", 0.3378, 0.3389, 0.7068], ["Sc", 0.0548, 0.7777, 0.8346], ["O", 0.4538, 0.2026, 0.8108], ["N", 0.7083, 0.409, 0.8407], ["Sc", 0.053, 0.9698, 0.7871], ["O", 0.9089, 0.7757, 0.8045], ["Sc", 0.5334, 0.66, 0.9345], ["O", 0.9345, 0.7634, 0.7387], ["Sc", 0.3288, 0.3692, 0.8862], ["O", 0.9477, 0.0147, 0.7594], ["N", 0.135, 0.604, 0.9049], ["Sc", 0.7939, 0.2944, 0.6715], ["Si", 0.6538, 0.8296, 0.7461], ["O", 0.4018, 0.4726, 0.7873], ["N", 0.0601, 0.5859, 0.8448], ["O", 0.4617, 0.826, 0.9065], ["O", 0.0599, 0.2891, 0.9219], ["Sc", 0.153, 0.9813, 0.6708], ["O", 0.3685, 0.856, 0.853], ["Si", 0.6516, 0.1663, 0.9494], ["N", 0.9302, 0.4688, 0.6494], ["O", 0.3524, 0.5402, 0.9102], ["O", 0.0288, 0.0326, 0.6446], ["Sc", 0.0393, 0.1449, 0.7264], ["N", 0.4035, 0.5127, 0.7011], ["Sc", 0.6093, 0.6395, 0.6777], ["Sc", 0.3697, 0.8463, 0.9416], ["Sc", 0.7979, 0.6125, 0.7712], ["N", 0.0144, 0.0585, 0.9582], ["O", 0.1494, 0.8449, 0.7031], ["Sc", 0.0295, 0.2449, 0.849], ["O", 0.6761, 0.8266, 0.9595], ["N", 0.4053, 0.9112, 0.7897], ["Sc", 0.4723, 0.3256, 0.9403], ["N", 0.4174, 0.357, 0.8461], ["Sc", 0.8034, 0.835, 0.8361], ["O", 0.3451, 0.6672, 0.9606], ["Sc", 0.7247, 0.309, 0.879], ["Sc", 0.8614, 0.1635, 0.9105], ["Sc", 0.0297, 0.1926, 0.6632], ["Sc", 0.242, 0.5342, 0.6778], ["Si", 0.5344, 0.3005, 0.8396], ["O", 0.3105, 0.1226, 0.9603], ["N", 0.1786, 0.8361, 0.9558], ["Sc", 0.8521, 0.8702, 0.9366], ["O", 0.6348, 0.6572, 0.8471], ["Si", 0.0218, 0.9887, 0.8849], ["O", 0.1371, 0.1422, 0.8676], ["Sc", 0.1961, 0.3573, 0.7775], ["Sc", 0.261, 0.1564, 0.8322], ["Sc", 0.7314, 0.9709, 0.6779], ["Si", 0.7166, 0.0559, 0.8315], ["Sc", 0.0168, 0.4801, 0.7434], ["O", 0.6724, 0.7221, 0.7677], ["N", 0.8605, 0.5238, 0.8952], ["O", 0.9925, 0.2712, 0.7543], ["O", 0.6217, 0.2869, 0.6481], ["Si", 0.4908, 0.3031, 0.6609], ["O", 0.261, 0.2407, 0.9215], ["O", 0.346, 0.171, 0.6473], ["O", 0.6806, 0.0907, 0.863], ["N", 0.4747, 0.3044, 0.6977], ["Si", 0.112, 0.8272, 0.7367], ["O", 0.1652, 0.3725, 0.6462], ["Sc", 0.4749, 0.5484, 0.7486], ["O", 0.5061, 0.4998, 0.9607], ["O", 0.5017, 0.1834, 0.8658], ["Si", 0.1269, 0.2129, 0.9426], ["O", 0.7012, 0.7093, 0.9108], ["O", 0.1373, 0.7118, 0.7519], ["O", 0.991, 0.9613, 0.7005], ["O", 0.7447, 0.178, 0.807], ["O", 0.531, 0.4198, 0.9018], ["O", 0.0638, 0.3854, 0.8123], ["O", 0.702, 0.9924, 0.7547], ["O", 0.2015, 0.3481, 0.9651], ["Si", 0.4186, 0.8374, 0.8204], ["Si", 0.1737, 0.5337, 0.8307], ["Sc", 0.6725, 0.1347, 0.7288], ["O", 0.0973, 0.951, 0.9129], ["Sc", 0.3145, 0.6635, 0.8827], ["N", 0.7157, 0.8128, 0.7128], ["O", 0.6189, 0.4714, 0.7434], ["O", 0.5218, 0.458, 0.6474], ["O", 0.4821, 0.7441, 0.7441], ["N", 0.109, 0.8142, 0.6475], ["Sc", 0.7041, 0.5783, 0.8822], ["Sc", 0.4862, 0.0069, 0.8838], ["Sc", 0.3869, 0.0695, 0.7783], ["O", 0.5906, 0.8933, 0.8241], ["O", 0.3214, 0.6731, 0.6488], ["O", 0.8003, 0.1734, 0.9583], ["N", 0.8936, 0.01, 0.899], ["O", 0.622, 0.0522, 0.6915], ["N", 0.2463, 0.4698, 0.8551], ["N", 0.7504, 0.339, 0.713], ["Sc", 0.1756, 0.4944, 0.9382], ["O", 0.8309, 0.1469, 0.6463], ["O", 0.1436, 0.1768, 0.8022], ["Si", 0.8665, 0.8061, 0.7094], ["O", 0.0895, 0.5418, 0.7013], ["Sc", 0.8692, 0.1178, 0.7819], ["Sc", 0.9882, 0.6396, 0.9345], ["Sc", 0.0103, 0.6463, 0.675], ["O", 0.1911, 0.2215, 0.6911], ["O", 0.3519, 0.9999, 0.9158], ["O", 0.1902, 0.9613, 0.8161]]}, "definitions": "The barrier for holes is the channel's valence edge less the insulator's, and that for electrons is the insulator's conduction edge less the channel's. By our own rule, the glass's valence edge passes over one filled level for every 20 anions, which in oxides usually puts it 0.2 to 0.7 eV under the highest, and with nitrogen can put it further. Its conduction edge passes over up to as many empty levels that are spread over fewer than ten atoms.", "run_times": ["r²SCAN and HSE06 on the channel's crystal (4 atoms): 11 s on 16 vCPUs (Intel Xeon).", "melt, quench and vibrations of the glass with PET-MAD, 6 runs (112 atoms): 2,162 to 3,816 s each on 4 vCPUs (AMD EPYC).", "r²SCAN relaxation of the glass in the DFT code, 6 runs (112 atoms): 128 to 988 s each on 16 vCPUs (AMD EPYC, Intel Xeon).", "levels of the glass in the DFT code, once with HSE06 and twice with dielectric-dependent PBE0, 6 runs (112 atoms): 221 to 437 s each on 16 vCPUs (AMD EPYC).", "melt and quench of the insulator on the channel with PET-MAD, 10 runs (298 atoms): 1,197 to 2,655 s each on 16 vCPUs (AMD EPYC, Intel Xeon).", "r²SCAN relaxation of the stack in the DFT code, 10 runs (388 atoms): 313 to 947 s each on 16 vCPUs (AMD EPYC, Intel Xeon)."]}